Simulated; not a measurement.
{"formula": "MgHfPt2", "space_group": "P4/mmm", "property": "electric field gradients and quadrupole couplings", "method": {"name": "r²SCAN", "program": "dft", "known_error": "These runs use's own PAW data, which differ from the ground state's."}, "notes": ["The gradients are for atoms at rest. Vzz is the tensor's principal value of largest size. A coupling is the size of eQVzz/h, for the isotope's tabulated quadrupole moment Q (Stone, IAEA, INDC(NDS)-0833, 2021).", "Spin–orbit coupling is left out, which can move the gradients at and beside Hf and Pt. In our tests it moved some heavy elements' by next to nothing, and Bi's in Bi₂Se₃ by over half.", "We haven't compared a gradient at Pt with measurement, so the known error doesn't cover it."], "caution": "Some of these results are doubtful; see the notes after them.", "values": {"sites": {"Mg": {"Vzz_1e21_V_per_m2": -0.3, "asymmetry": 0.0, "isotope": "25Mg", "quadrupole_coupling_size_MHz": 1.46, "highest_NQR_line_MHz": 0.437}, "Hf": {"Vzz_1e21_V_per_m2": 1.07, "asymmetry": 0.0, "isotope": "177Hf", "quadrupole_coupling_size_MHz": 86.9, "highest_NQR_line_MHz": 18.6}, "Pt": {"Vzz_1e21_V_per_m2": -2.22, "asymmetry": 0.0, "Vzz_axis": "along c"}}}, "structure": {"cell": {"a": 3.271, "c": 6.469}, "sites": [["Mg", "1a", 0, 0, 0], ["Hf", "1b", 0, 0, 0.5], ["Pt", "2h", 0.5, 0.5, 0.256]], "relaxed_in": "r²SCAN", "starting_structure": "a guess, made by putting other elements into a known structure and scaling its cell"}, "ground_state": {"method": "r²SCAN", "program": "dft", "energy_above_hull_meV_per_atom": 43, "magnetic_order": "none"}, "notes_on_the_results": {"notes": ["By Löwdin's projections in the DFT code, Pt's d orbitals hold 9.11 electrons, and dxy + dx²−y² − (dxz + dyz)/2 − dz² is −0.03, with z along the axis of Vzz. These counts move charge from anions to cations, so they compare only between sites with like neighbours, and to about 0.03 electron. A positive imbalance makes Vzz more positive, but uneven p orbitals, which aren't counted, often outweigh it.", "The gradient at Pt is what is left of large parts that cancel.", "At Mg and Hf, a coarser mesh of k-points may change the gradient by up to a quarter, or by 0.04 × 10²¹ V/m² where it is small.", "The remaining notes are on the crystal's structure and ground state.", "The crystal's relaxation moved far from the starting structure.", "Another structure of this formula, one from the Materials Project in space group Fm-3m, lies 33 meV per atom below the crystal."]}, "run_times": {"this_property": ["r²SCAN single point with electric field gradients (4 atoms, 13,824 k-points): 2.8 min on 4 vCPUs (Intel Xeon).", "r²SCAN single point with electric field gradients on a coarser k-mesh as a check (4 atoms, 5,776 k-points): 69 s on 4 vCPUs (Intel Xeon).", "r²SCAN single point (4 atoms, 3,072 k-points): 34 s on 4 vCPUs (Intel Xeon).", "Together these used 18 vCPU-minutes."]}}